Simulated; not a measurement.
{"formula": "Rb3YAc2O6", "space_group": "C2/m", "property": "Bader charges", "method": {"name": "r²SCAN, with Bader's analysis of the density", "program": "our DFT code", "known_error": "In our tests on over 100 crystals, our DFT code's and VASP's mean charges of an element differed by 0.01 e in the median, and by about 0.3 e at most, in perchlorates, where our DFT code's match a calculation with all the electrons."}, "notes": ["A Bader charge is not an oxidation state: in a salt it's usually smaller, and in an alloy it also counts how the atoms share the space.", "Our own script averages the atoms' charges, and gives any maximum of the density on a bond between two like atoms of a non-metal or metalloid to those atoms.", "The values leave out spin–orbit coupling.", "The remaining notes are on the crystal's structure and ground state.", "The gap in r²SCAN is typically 20 to 30% too narrow, by our tests.", "With spin–orbit coupling a gap in r²SCAN is usually too narrow, so it needn't be nearer the real one than the gap without."], "values": {"mean_charges_e": {"Rb": 0.8, "Y": 2.18, "Ac": 2.17, "O": -1.49}, "mean_basin_volumes_Å3": {"Rb": 25.4, "Y": 13.2, "Ac": 22.6, "O": 17.3}}, "structure": {"cell": {"a": 6.478, "b": 11.225, "c": 6.904, "beta": 108.12}, "sites": [["Rb", "2a", 0, 0, 0], ["Rb", "4g", 0, 0.3386, 0], ["Y", "2d", 0, 0.5, 0.5], ["Ac", "4h", 0, 0.1669, 0.5], ["O", "4i", 0.2498, 0, 0.6825], ["O", "8j", 0.2159, 0.3448, 0.6828]], "relaxed_in": "r²SCAN", "starting_structure": "a calculated one from the Alexandria database"}, "ground_state": {"method": "r²SCAN", "program": "our DFT code", "energy_above_hull_meV_per_atom": 17, "magnetic_order": "none"}, "run_times": {"this_property": ["Our DFT code, r²SCAN single point with Bader charges (12 atoms, 180 k-points): 49 s on 4 vCPUs (Intel Xeon)."]}}